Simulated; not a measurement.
{"material": "W(110) on HfSi(210) (FeB structure)", "family": "metal films on silicides and a germanide", "design": {"metal": "W(110)", "substrate": "HfSi(210)"}, "interface": "W(110) on HfSi(210) (FeB structure)", "metal_structure": "bcc", "model": "A clean film on a clean face, at 0 K. It is strained to a common cell with at least six of its atoms to a layer, and never to a smaller one or a multiple of that, even where the two lattices match, so it usually meets the face at many different sites. The work of adhesion is the work to part them, or twice the metal's surface energy if that is less. The contact angle follows from it by the Young–Dupré equation.", "method": "r²SCAN+rVV10 with PAW at 450 eV, in the DFT code. The learned potential PET-MAD searched for the face's reconstruction and the film's placing, and DFT relaxed the lowest that it found, with the ceramic's lower half held and the film's outer layers rigid. There is no dipole correction. Each material's crystal and surface energy, and an insulator's band edges, were calculated once beforehand, and aren't among this design's timed runs.", "check_against_measurements": {"summary": "No measurement of wetting was found for these crystals, so the values are unchecked. On insulating oxides and halides, the same method's changes were 0.73 J/m² off, against 0.84 for predicting none.", "properties": {}}, "work_of_adhesion_J_per_m2": 4.23, "work_to_part_J_per_m2": 4.23, "work_to_part_before_sides_relax_J_per_m2": 4.92, "work_to_part_by_PET_MAD_J_per_m2": 3.84, "given_back_as_sides_relax_J_per_m2": {"film": 0.24, "ceramic": 0.45}, "contact_angle_degrees": 85, "metal_surface_energy_J_per_m2": 3.91, "ceramic_surface_energy_mean_of_both_faces_J_per_m2": 1.83, "first_layer_above_highest_ceramic_atom_angstrom": 1.91, "first_layer_to_nearest_ceramic_atom": {"W–Si": {"least_angstrom": 2.43, "mean_angstrom": 2.63, "film_atoms": 15, "film_atoms_near_the_least": 14, "near_means_within_angstrom": 0.35}, "W–Hf": {"least_angstrom": 2.72, "mean_angstrom": 2.97, "film_atoms": 15, "film_atoms_near_the_least": 10, "near_means_within_angstrom": 0.35}}, "in_the_top_angstrom_of_a_cell_of_the_bare_face": "4 Si and 4 Hf", "area_angstrom2": 106.2, "film_principal_strains": [0.0253, -0.0231], "angle_as_laid_between_film_shortest_in_plane_bond_and_face_shortest_repeat_degrees": 29.1, "k_mesh": [5, 2, 1], "crystals": ["HfSi is indexed in Pnma, with a = 6.851 Å, b = 3.763 Å, c = 5.215 Å, as DFT relaxed it. It started from the Crystallography Open Database's entry 1538648, which PET-MAD relaxed first."], "structure_relaxed_by_PET_MAD": {"cell_angstrom": [[0.0, 5.215, 0.0], [-20.356, 0.0, 0.0], [0.0, 0.0, 28.378]], "elements": ["Si", "Si", "Si", "Si", "Hf", "Hf", "Hf", "Hf", "Hf", "Hf", "Hf", "Hf", "Si", "Si", "Si", "Si", "Si", "Si", "Si", "Si", "Hf", "Hf", "Hf", "Hf", "Hf", "Hf", "Hf", "Hf", "Si", "Si", "Si", "Si", "Si", "Si", "Si", "Si", "Hf", "Hf", "Hf", "Hf", "Hf", "Hf", "Hf", "Hf", "Si", "Si", "Si", "Si", "Si", "Si", "Si", "Si", "Hf", "Hf", "Hf", "Hf", "Hf", "Hf", "Hf", "Hf", "Si", "Si", "Si", "Si", "W", "W", "W", "W", "W", "W", "W", "W", "W", "W", "W", "W", "W", "W", "W", "W", "W", "W", "W", "W", "W", "W", "W", "W", "W", "W", "W", "W", "W", "W", "W", "W", "W", "W", "W", "W", "W", "W", "W", "W", "W", "W", "W", "W", "W", "W", "W", "W", "W", "W", "W", "W", "W", "W", "W", "W", "W", "W", "W", "W"], "positions_angstrom": [[-3.288, 1.847, 5.501], [-13.466, 1.847, 5.501], [-8.377, 0.76, 5.5], [-18.555, 0.76, 5.5], [-0.654, 1.968, 5.914], [-10.832, 1.968, 5.914], [-5.743, 0.638, 5.914], [-15.921, 0.638, 5.914], [-2.696, 4.55, 6.354], [-12.874, 4.55, 6.354], [-7.785, 3.272, 6.354], [-17.963, 3.272, 6.354], [-5.093, 3.299, 6.201], [-15.271, 3.299, 6.201], [-10.182, 4.522, 6.202], [-0.004, 4.522, 6.202], [-6.068, 1.926, 8.158], [-16.246, 1.926, 8.158], [-0.979, 0.681, 8.158], [-11.157, 0.681, 8.158], [-8.472, 0.647, 8.307], [-18.65, 0.647, 8.307], [-3.383, 1.96, 8.307], [-13.561, 1.96, 8.307], [-5.453, 4.559, 8.819], [-15.63, 4.559, 8.819], [-0.364, 3.264, 8.819], [-10.542, 3.264, 8.819], [-7.851, 3.334, 8.979], [-18.029, 3.334, 8.979], [-2.762, 4.489, 8.979], [-12.94, 4.489, 8.979], [-8.766, 1.82, 10.68], [-18.966, 1.91, 10.696], [-3.688, 0.812, 10.722], [-13.874, 0.696, 10.709], [-1.011, 0.706, 10.836], [-11.186, 0.556, 10.829], [-6.102, 2.013, 10.895], [-16.279, 1.966, 10.838], [-8.183, 4.497, 11.388], [-18.336, 4.59, 11.38], [-3.062, 3.375, 11.438], [-13.252, 3.21, 11.434], [-0.381, 3.303, 11.481], [-10.558, 3.179, 11.464], [-5.481, 4.655, 11.496], [-15.635, 4.507, 11.478], [-1.27, 2.023, 14.043], [-11.544, 1.801, 13.226], [-6.349, 0.996, 14.186], [-16.562, 0.687, 13.214], [-3.738, 1.059, 13.478], [-13.923, 0.474, 13.531], [-8.904, 1.729, 13.356], [-18.94, 2.06, 13.47], [-0.585, 4.686, 13.644], [-10.98, 4.434, 13.722], [-5.776, 3.539, 13.807], [-16.007, 3.197, 13.753], [-3.1, 3.819, 14.097], [-13.344, 3.117, 14.239], [-8.34, 4.288, 14.109], [-18.343, 4.666, 14.113], [-3.04, 7.869, 16.228], [-1.728, 5.515, 16.127], [-0.31, 8.324, 16.173], [-5.697, 7.571, 16.304], [-4.426, 5.119, 16.104], [-8.377, 7.514, 16.082], [-7.094, 4.924, 16.247], [-11.158, 7.137, 15.895], [-9.783, 4.773, 16.207], [-13.898, 6.784, 16.21], [-12.495, 9.596, 16.242], [-16.614, 6.256, 15.911], [-15.17, 9.17, 16.232], [-19.383, 5.907, 16.122], [-17.928, 8.636, 16.2], [-2.344, 9.389, 18.409], [-0.979, 6.959, 18.41], [0.371, 4.538, 18.392], [-5.045, 9.062, 18.432], [-3.683, 6.589, 18.438], [-7.781, 8.746, 18.416], [-6.406, 6.292, 18.458], [-10.483, 8.421, 18.371], [-9.131, 6.009, 18.41], [-13.177, 8.078, 18.416], [-11.824, 5.678, 18.416], [-15.927, 7.683, 18.4], [-14.567, 5.294, 18.42], [-18.619, 7.305, 18.404], [-17.274, 4.906, 18.372], [-3.018, 8.039, 20.643], [-1.661, 5.605, 20.643], [-0.304, 8.387, 20.643], [-5.732, 7.692, 20.643], [-4.375, 5.258, 20.643], [-8.446, 7.344, 20.643], [-7.089, 4.91, 20.643], [-11.16, 6.996, 20.643], [-9.803, 4.562, 20.643], [-13.874, 6.648, 20.643], [-12.517, 9.43, 20.643], [-16.588, 6.301, 20.643], [-15.231, 9.082, 20.643], [-19.303, 5.953, 20.643], [-17.946, 8.734, 20.643], [-2.339, 9.43, 22.878], [-0.982, 6.996, 22.878], [0.375, 4.562, 22.878], [-5.054, 9.082, 22.878], [-3.696, 6.648, 22.878], [-7.768, 8.735, 22.878], [-6.41, 6.301, 22.878], [-10.482, 8.387, 22.878], [-9.125, 5.953, 22.878], [-13.196, 8.039, 22.878], [-11.839, 5.605, 22.878], [-15.91, 7.692, 22.878], [-14.553, 5.258, 22.878], [-18.624, 7.344, 22.878], [-17.267, 4.91, 22.878]]}, "structure_relaxed_by_DFT": {"cell_angstrom": [[0.0, 5.215, 0.0], [-20.356, 0.0, 0.0], [0.0, 0.0, 28.378]], "elements": ["Si", "Si", "Si", "Si", "Hf", "Hf", "Hf", "Hf", "Hf", "Hf", "Hf", "Hf", "Si", "Si", "Si", "Si", "Si", "Si", "Si", "Si", "Hf", "Hf", "Hf", "Hf", "Hf", "Hf", "Hf", "Hf", "Si", "Si", "Si", "Si", "Si", "Si", "Si", "Si", "Hf", "Hf", "Hf", "Hf", "Hf", "Hf", "Hf", "Hf", "Si", "Si", "Si", "Si", "Si", "Si", "Si", "Si", "Hf", "Hf", "Hf", "Hf", "Hf", "Hf", "Hf", "Hf", "Si", "Si", "Si", "Si", "W", "W", "W", "W", "W", "W", "W", "W", "W", "W", "W", "W", "W", "W", "W", "W", "W", "W", "W", "W", "W", "W", "W", "W", "W", "W", "W", "W", "W", "W", "W", "W", "W", "W", "W", "W", "W", "W", "W", "W", "W", "W", "W", "W", "W", "W", "W", "W", "W", "W", "W", "W", "W", "W", "W", "W", "W", "W", "W", "W"], "positions_angstrom": [[-3.288, 1.847, 5.501], [-13.466, 1.847, 5.501], [-8.377, 0.76, 5.5], [-18.555, 0.76, 5.5], [-0.654, 1.968, 5.914], [-10.832, 1.968, 5.914], [-5.743, 0.638, 5.914], [-15.921, 0.638, 5.914], [-2.696, 4.55, 6.354], [-12.874, 4.55, 6.354], [-7.785, 3.272, 6.354], [-17.963, 3.272, 6.354], [-5.093, 3.299, 6.201], [-15.271, 3.299, 6.201], [-10.182, 4.522, 6.202], [-0.004, 4.522, 6.202], [-6.068, 1.926, 8.158], [-16.246, 1.926, 8.158], [-0.979, 0.681, 8.158], [-11.157, 0.681, 8.158], [-8.472, 0.647, 8.307], [-18.65, 0.647, 8.307], [-3.383, 1.96, 8.307], [-13.561, 1.96, 8.307], [-5.453, 4.559, 8.819], [-15.63, 4.559, 8.819], [-0.364, 3.264, 8.819], [-10.542, 3.264, 8.819], [-7.851, 3.334, 8.979], [-18.029, 3.334, 8.979], [-2.762, 4.489, 8.979], [-12.94, 4.489, 8.979], [-8.796, 1.796, 10.684], [-18.993, 1.908, 10.69], [-3.707, 0.835, 10.724], [-13.895, 0.705, 10.704], [-1.044, 0.744, 10.872], [-11.22, 0.551, 10.841], [-6.145, 1.985, 10.968], [-16.31, 1.953, 10.848], [-8.222, 4.478, 11.374], [-18.364, 4.592, 11.355], [-3.09, 3.396, 11.415], [-13.283, 3.215, 11.407], [-0.41, 3.342, 11.462], [-10.598, 3.17, 11.464], [-5.505, 4.635, 11.48], [-15.668, 4.482, 11.469], [-1.279, 1.993, 13.97], [-11.623, 1.769, 13.226], [-6.424, 1.063, 14.11], [-16.601, 0.687, 13.203], [-3.764, 1.104, 13.466], [-13.982, 0.458, 13.495], [-8.993, 1.679, 13.35], [-18.975, 2.057, 13.429], [-0.577, 4.677, 13.63], [-11.032, 4.397, 13.703], [-5.755, 3.591, 13.801], [-16.066, 3.188, 13.724], [-3.081, 3.886, 14.076], [-13.42, 3.115, 14.214], [-8.374, 4.227, 14.094], [-18.36, 4.663, 14.08], [-3.076, 7.889, 16.187], [-1.754, 5.514, 16.101], [-0.354, 8.31, 16.136], [-5.735, 7.591, 16.255], [-4.453, 5.139, 16.09], [-8.425, 7.507, 16.057], [-7.118, 4.955, 16.21], [-11.193, 7.114, 15.914], [-9.812, 4.767, 16.167], [-13.925, 6.774, 16.184], [-12.517, 9.571, 16.206], [-16.646, 6.28, 15.92], [-15.197, 9.187, 16.183], [-19.41, 5.903, 16.1], [-17.985, 8.644, 16.173], [-2.379, 9.401, 18.353], [-1.014, 6.96, 18.35], [0.336, 4.539, 18.346], [-5.078, 9.073, 18.379], [-3.725, 6.599, 18.38], [-7.793, 8.753, 18.368], [-6.434, 6.3, 18.403], [-10.506, 8.428, 18.315], [-9.16, 6.018, 18.344], [-13.215, 8.086, 18.363], [-11.855, 5.686, 18.36], [-15.958, 7.696, 18.338], [-14.598, 5.299, 18.368], [-18.654, 7.308, 18.348], [-17.298, 4.915, 18.315], [-3.047, 8.044, 20.589], [-1.69, 5.61, 20.589], [-0.333, 8.392, 20.589], [-5.761, 7.696, 20.589], [-4.404, 5.263, 20.589], [-8.475, 7.349, 20.589], [-7.118, 4.915, 20.589], [-11.189, 7.001, 20.589], [-9.832, 4.567, 20.589], [-13.903, 6.653, 20.589], [-12.546, 9.435, 20.589], [-16.618, 6.306, 20.589], [-15.26, 9.087, 20.589], [-19.332, 5.958, 20.589], [-17.974, 8.739, 20.589], [-2.368, 9.435, 22.825], [-1.011, 7.001, 22.825], [0.346, 4.567, 22.825], [-5.082, 9.087, 22.825], [-3.725, 6.653, 22.825], [-7.797, 8.74, 22.825], [-6.44, 6.306, 22.825], [-10.511, 8.392, 22.825], [-9.154, 5.958, 22.825], [-13.225, 8.044, 22.825], [-11.868, 5.61, 22.825], [-15.939, 7.696, 22.825], [-14.582, 5.263, 22.825], [-18.653, 7.349, 22.825], [-17.296, 4.915, 22.825]]}, "notes_on_the_results": {"warnings": ["The ceramic itself would cleave for less than the work of adhesion, at 3.65 J/m²."]}, "run_times": ["search of a film's placings with PET-MAD (124 atoms): 102 s on 16 vCPUs (AMD EPYC).", "r²SCAN+rVV10 relaxation of a slab, 5 runs (60 to 124 atoms): 44 to 671 s each on 16 vCPUs (AMD EPYC)."]}